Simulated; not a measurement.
{"formula": "CsYSeS", "space_group": "P6_3mc", "property": "electric field gradients and quadrupole couplings", "method": {"name": "r²SCAN+rVV10", "program": "dft", "known_error": "In our tests on 74 crystals, 83 quadrupole couplings of various elements lay typically 10% from the measured ones, and within 25% four times in five, though small ones can be far off."}, "notes": ["The gradients are for atoms at rest. Vzz is the tensor's principal value of largest size. A coupling is the size of eQVzz/h, for the isotope's tabulated quadrupole moment Q (Stone, IAEA, INDC(NDS)-0833, 2021).", "The remaining notes are on the crystal's structure and ground state.", "The gap in r²SCAN+rVV10 is typically 20 to 30% too narrow, by our tests."], "values": {"sites": {"Cs": {"Vzz_1e21_V_per_m2": -16.8, "asymmetry": 0.0, "isotope": "133Cs", "quadrupole_coupling_size_MHz": 1.39, "highest_NQR_line_MHz": 0.299}, "Y": {"Vzz_1e21_V_per_m2": 1.99, "asymmetry": 0.0}, "Se": {"Vzz_1e21_V_per_m2": 0.39, "asymmetry": 0.0}, "S": {"Vzz_1e21_V_per_m2": -0.56, "asymmetry": 0.0, "Vzz_axis": "along c", "isotope": "33S", "quadrupole_coupling_size_MHz": 0.943, "highest_NQR_line_MHz": 0.472}}}, "structure": {"cell": {"a": 4.134, "c": 16.313}, "sites": [["Cs", "2b", "1/3", "2/3", 0], ["Y", "2a", 0, 0, 0.2428], ["Se", "2b", "1/3", "2/3", 0.3408], ["S", "2b", "1/3", "2/3", 0.6553]], "relaxed_in": "r²SCAN+rVV10", "starting_structure": "a calculated one from the Open Quantum Materials Database"}, "ground_state": {"method": "r²SCAN+rVV10", "program": "dft", "energy_above_hull_meV_per_atom": 4, "magnetic_order": "none"}, "notes_on_the_results": {"notes": ["By Löwdin's projections, S's p orbital along the axis of Vzz holds 1.60 electrons, and the two across it 1.61 each on average. These counts move charge from anions to cations, so they compare only between sites with like neighbours, and to about 0.03 electron. In our tests an imbalance of under 0.2 electron followed the gradient poorly."]}, "run_times": {"this_property": ["r²SCAN+rVV10 single point with electric field gradients (8 atoms, 243 k-points): 15 s on 4 vCPUs (AMD EPYC).", "r²SCAN+rVV10 single point (8 atoms, 243 k-points): 19 s on 4 vCPUs (AMD EPYC).", "Together these used 2.3 vCPU-minutes."]}}